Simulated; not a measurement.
{"formula": "Ti3Sb", "space_group": "Pm-3n", "property": "magnetic ground state among collinear orders", "method": {"name": "r²SCAN", "program": "dft", "known_error": "On metals with no moment on V to Ni or in an f shell in our tests, it told rightly whether a magnet has a net moment or is an antiferromagnet in 4 of 7, gave moments to 7 of 18 that have no magnetic order, and made weak magnets' moments several times too large."}, "notes": ["The moments are spins alone, and a site's is that within a sphere whose radius is about 0.4 of its atom's shortest bond.", "The values with spin–orbit coupling rest on a further run, with no atom moved and the spins started along c. All the others leave it out.", "r²SCAN can give a metal moments that are too large, or that the real one lacks, and can choose the wrong order."], "caution": "Some of these results are doubtful; see the notes after them.", "values": {"magnetic_order": "ferromagnetic", "kind_of_order_is_decided_in_this_method": true, "net_moment_μB_per_formula_unit": 2.57, "magnetisation_T": 0.42, "site_moments_μB": {"Ti": 0.59, "Sb": -0.05}, "spin_polarisation_at_fermi_level_percent": -3, "with_spin_orbit": {"sizes_of_spin_moments_μB": {"Ti": 0.58}, "net_spin_moment_μB_per_formula_unit": 2.53}, "without_it_on_the_same_k_points": {"sizes_of_spin_moments_μB": {"Ti": 0.58}, "net_spin_moment_μB_per_formula_unit": 2.53}, "list_of_orders": [{"order": "parallel spins", "energy_meV_per_magnetic_atom": 0}, {"order": "spins opposed in 1/3 of the Ti–Ti pairs at 2.61 Å and 2/3 at 3.20 Å", "energy_meV_per_magnetic_atom": 16.0}, {"order": "spins opposed in half of the Ti–Ti pairs at 2.61 Å and all at 3.20 Å (0.6 μB on only 2/3 of the Ti)", "energy_meV_per_magnetic_atom": 16.3}, {"order": "spins opposed in 1/3 of the Ti–Ti pairs at 2.61 Å and 1/3 at 3.20 Å", "energy_meV_per_magnetic_atom": 17.0}]}, "structure": {"cell": {"a": 5.227}, "sites": [["Ti", "6c", 0.25, 0, 0.5], ["Sb", "2a", 0, 0, 0]], "relaxed_in": "r²SCAN", "starting_structure": "a measured one from the Crystallography Open Database"}, "ground_state": {"method": "r²SCAN", "program": "dft", "energy_above_hull_meV_per_atom": 0}, "notes_on_the_results": {"notes": ["By their coarse meshes of k-points, the list's energies can be several meV off.", "The polarisation is averaged over about 0.1 eV, and is negative since it favours the minority spin.", "Learned potentials relaxed some other structures of this formula and put them higher, and DFT didn't calculate them, so one may still be lower.", "This is the lowest state found from ten collinear starts. The list's distances and energies, per Ti, are from rougher runs with fewer k-points, on the structure relaxed from parallel spins. With the two compared states relaxed and with the full k-points, the best other state lies 14.4 meV per Ti higher. The list leaves out further states, from +19.7 up."]}}